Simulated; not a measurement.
{"formula": "KTiO(AsO4)", "space_group": "Pna2_1", "property": "relaxed structure and ground state", "method": {"name": "B3LYP", "program": "dft", "in_general": "The crystal is relaxed with density functional theory in a plane-wave PAW code, using B3LYP, a hybrid functional that was fitted to molecules, with a fifth of exact exchange, with spin. DFT starts from a learned potential's guess (PET-MAD or PET-OMat) where that lies near the starting structure, and from the starting structure too where the guess goes far. A few collinear magnetic orders are tried wherever a moment survives, and the relaxation keeps the starting symmetry unless such an order lowers it. All this is at 0 K, for perfectly ordered crystals, without zero-point energy, spin–orbit coupling, a Hubbard U or long-range dispersion forces. Here r²SCAN relaxes each crystal first and searches its magnetic orders. B3LYP then relaxes it again on a coarser k-mesh, and its energy is corrected to the usual mesh by the change that r²SCAN shows between the two. In HSE06, where we tested it, that leaves an error of about 2 meV per atom in an insulator, and up to 20 in a metal. Where both functionals give a crystal no moments and a gap of over 0.15 eV, and r²SCAN shows that the coarser mesh displaces its structure, that is corrected in the same way."}, "structure": {"cell": {"a": 13.282, "b": 6.645, "c": 10.893}, "sites": [["K", "4a", 0.1069, 0.2038, 0], ["K", "4a", 0.1257, 0.7808, 0.2576], ["Ti", "4a", 0.1279, 0.5068, 0.5663], ["Ti", "4a", 0.2462, 0.7707, 0.8178], ["As", "4a", 0.0019, 0.3331, 0.3077], ["As", "4a", 0.1811, 0.0086, 0.557], ["O", "4a", 0.0088, 0.5362, 0.6742], ["O", "4a", 0.0146, 0.5004, 0.4211], ["O", "4a", 0.0992, 0.82, 0.8305], ["O", "4a", 0.1059, 0.1873, 0.2879], ["O", "4a", 0.1076, 0.2093, 0.5856], ["O", "4a", 0.1094, 0.8071, 0.5217], ["O", "4a", 0.2175, 0.5595, 0.6778], ["O", "4a", 0.2206, 0.454, 0.429], ["O", "4a", 0.2407, 0.5432, 0.9347], ["O", "4a", 0.2426, 0.4667, 0.1787]], "relaxed_in": "B3LYP", "starting_structure": "a measured one from the Crystallography Open Database", "before_relaxation": {"space_group": "Pna2_1", "cell": {"a": 13.13, "b": 6.581, "c": 10.781}, "sites": [["K", "4a", 0.1075, 0.1977, 0], ["K", "4a", 0.1227, 0.7802, 0.2568], ["Ti", "4a", 0.1256, 0.5058, 0.5689], ["Ti", "4a", 0.2472, 0.7678, 0.819], ["As", "4a", 0.0019, 0.3304, 0.3113], ["As", "4a", 0.1814, 0.0065, 0.5592], ["O", "4a", 0.0066, 0.5341, 0.6784], ["O", "4a", 0.0129, 0.4948, 0.4274], ["O", "4a", 0.0988, 0.8262, 0.8311], ["O", "4a", 0.1061, 0.1822, 0.2926], ["O", "4a", 0.1057, 0.2065, 0.5872], ["O", "4a", 0.1081, 0.8057, 0.5229], ["O", "4a", 0.2177, 0.5555, 0.6813], ["O", "4a", 0.2206, 0.4569, 0.4313], ["O", "4a", 0.238, 0.5414, 0.9376], ["O", "4a", 0.2404, 0.4648, 0.18]]}}, "values": {"volume_Å3_per_atom": 15.02, "density_g_per_cm3": 3.34, "band_gap_eV": 5.25, "least_direct_gap_eV": 5.25, "magnetic_order": "none"}, "measured": ["Measured at an unlisted temperature: a = 13.130 Å, b = 6.581 Å and c = 10.781 Å (Mayo et al., Acta Crystallographica B, 1994; COD 2101228). The relaxed volume is 3.2% larger. In the measured cell, the relaxed fractional coordinates put every atom within 0.07 Å of its measured place."], "notes_on_the_results": {"notes": ["Relaxed KTiO(AsO₄): space group Pna2_1, 64 atoms in the primitive cell, 15.02 Å³ per atom, 3.34 g/cm³", "Neighbours: K1 has 9 O at 2.68 to 3.18 Å. K2 has 8 O at 2.73 to 3.15 Å [1 more O at 3.62 Å]. Ti1 has 6 O (1 at 1.74 and 5 at 1.97 to 2.18 Å) [TiO₆ octahedron, uneven bonds, angles 77 to 103°]. Ti2 has 6 O at 1.77 to 2.11 Å [TiO₆ octahedron, uneven bonds, angles 83 to 95°]. As1 and As2 have 4 O at 1.67 to 1.70 Å [AsO₄ tetrahedron, angles 105 to 113°]. O1, O2, O6 and O9 have 1 As at 1.67 to 1.70 Å, 1 Ti at 1.98 to 2.18 Å (As–O–Ti 126 to 130°) and 2 K at 2.68 to 3.15 Å. O3 has 1 As at 1.70 Å, 1 Ti at 1.99 Å (As–O–Ti 132°) and 1 K at 3.15 Å. O4 and O10 have 1 As at 1.69 to 1.70 Å, 1 Ti at 2.00 to 2.07 Å (As–O–Ti 127 to 131°) and 2 K (1 at 2.73 to 2.74 and 1 at 3.14 to 3.18 Å). O5 has 1 As at 1.68 Å and 1 Ti at 2.01 Å (As–O–Ti 133°). O7 has 2 Ti at 1.74 and 2.11 Å (140° apart) and 2 K at 2.92 and 3.18 Å. O8 has 2 Ti at 1.77 and 1.97 Å (143° apart) and 2 K at 2.93 and 3.13 Å. The shortest K–As distance is 3.44 Å, Ti–Ti 3.55 Å, K–Ti 3.73 Å and K–K 3.98 Å.", "Formation energy: −2.326 eV per atom, from bcc K (space group Im-3m), hcp Ti (space group P6_3/mmc), grey As (space group R-3m) and O₂ molecules.", "Magnetism: no moments.", "r²SCAN had relaxed the crystal to 14.58 Å³ per atom.", "Band gap (B3LYP): 5.25 eV, direct, at Γ. On this structure r²SCAN's gap is 3.73 eV, and direct."]}, "run_times": {"this_calculation": ["The learned potential PET-MAD, first guess at the structure, which DFT may not use (64 atoms): 21 s on 4 vCPUs (AMD EPYC).", "r²SCAN single point, 3 runs (64 atoms): from 25 s (12 k-points, spin-polarised) to 97 s (54 k-points) on 16 vCPUs, summing to 3.1 min.", "r²SCAN single point (64 atoms, 4 k-points): 34 s on 4 vCPUs (AMD EPYC).", "r²SCAN relaxation (64 atoms, 12 k-points, 7 steps): 35 s on 16 vCPUs (AMD EPYC).", "B3LYP relaxation (64 atoms, 4 k-points, 7 steps): 2.7 min on 32 vCPUs (AMD EPYC).", "r²SCAN single point with band energies, 2 runs (64 atoms, 12 k-points): 26 s (bands at 8 k-points) and 53 s (bands at 39 k-points) on 16 vCPUs.", "B3LYP single point with band energies (64 atoms, 8 k-points, bands at 1 k-point): 88 s on 32 vCPUs (AMD EPYC).", "Together these used 3.6 vCPU-hours."]}}